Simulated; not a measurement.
{"formula": "Ba6Sb2PI3", "space_group": "C2/m", "property": "orbital make-up of the electronic states", "method": {"name": "r²SCAN+rVV10, with Löwdin's projections of the states", "program": "our DFT code", "known_error": "In our tests on 61 crystals, our DFT code and VASP agreed within 0.05 eV on a centre and 1 point on a share nine times in ten, but another choice of orbitals often changes a share by 10 to 60% of itself, and typically moves a centre by 0.1 eV, or by 0.3 for an early metal's d and 0.7 for a metal's p."}, "notes": ["Our DFT code projects the states on free atoms' orbitals, made orthogonal by Löwdin's method, and our own script averages over energy, so counts and shares are approximate.", "A shell's centre is the mean energy of the middle 80% of its filled states, over all its element's atoms, and its marks are the means around their 10% and 90% points. Its count includes its share of the bonds, so a formally empty shell has one too.", "Energies are from the valence-band top, and states are counted down to −17 eV. A shell may have gaps between its marks, so its centre is a mean and needn't be a level. Weight in a distant band can pull a mark far out, and the centre too.", "The shares of the highest filled and the lowest empty state are means over any states that are degenerate with them. Those within 0.3 eV can differ, since a flatter band nearby can outweigh that state.", "The rest of the states lies in shells that aren't named, such as most elements' outer s, or in no orbital, as between the atoms. Most metals' empty p shells aren't projected on, so their neighbours' counts and shares take in part of that weight.", "The empty d shell of Ba is projected on for the shares, and not for the counts.", "The d shell of Ba is wide enough to take in part of the neighbours' states, so its weight in the filled states can be too high.", "These states are calculated without spin–orbit coupling, which would split Ba 5p, I 5p and Sb 5p.", "The remaining notes are on the crystal's structure and ground state.", "Without spin–orbit coupling, a narrow gap in r²SCAN+rVV10 of a compound of Sb, Te, Hg or Tl can be too wide as well as too narrow."], "structure": {"cell": {"a": 8.563, "b": 14.824, "c": 8.701, "beta": 109.18}, "sites": [["Ba", "4i", 0.246, 0, 0.788], ["Ba", "8j", 0.2293, 0.1586, 0.212], ["Sb", "4g", 0, 0.3335, 0], ["P", "2a", 0, 0, 0], ["I", "2d", 0, 0.5, 0.5], ["I", "4h", 0, 0.1694, 0.5]], "relaxed_in": "r²SCAN+rVV10", "starting_structure": "a calculated one from the Alexandria database"}, "values": {"filled_shells": {"Ba 5p": {"electrons_per_atom": 6.0, "centre_eV": -13.17, "lower_mark_eV": -13.4, "upper_mark_eV": -12.9}, "Sb 5s": {"electrons_per_atom": 1.8, "centre_eV": -7.23, "lower_mark_eV": -7.8, "upper_mark_eV": -7.2}, "Sb 5p": {"electrons_per_atom": 5.0, "centre_eV": -0.39, "lower_mark_eV": -1.0, "upper_mark_eV": -0.1}, "P 3p": {"electrons_per_atom": 5.0, "centre_eV": -0.63, "lower_mark_eV": -1.0, "upper_mark_eV": -0.3}, "I 5p": {"electrons_per_atom": 5.7, "centre_eV": -3.7, "lower_mark_eV": -4.1, "upper_mark_eV": -3.4}}, "shares_within_0.3_eV_of_the_valence_band_top_percent": {"Sb 5p": 60, "Ba 5d": 27, "P 3p": 8, "I 5p": 1, "the rest": 4}, "shares_within_0.3_eV_of_the_conduction_band_bottom_percent": {"Ba 5d": 93, "Sb 5p": 1, "I 5p": 1, "the rest": 5}, "shares_of_the_highest_filled_state_percent": {"Sb 5p": 68, "Ba 5d": 28, "I 5p": 2, "the rest": 3}, "shares_of_the_lowest_empty_state_percent": {"Ba 5d": 96, "the rest": 4}}, "ground_state": {"method": "r²SCAN+rVV10", "program": "our DFT code", "energy_above_hull_meV_per_atom": 6, "magnetic_order": "none"}, "notes_on_the_results": {"notes": ["The highest energy at which Ba 5p holds most of the states is −12.78 eV, and the next band begins 4.80 eV above that."]}, "run_times": {"this_property": ["Our DFT code, r²SCAN+rVV10 single point with density of states, 2 runs (12 atoms, 48 k-points, 448-point k-mesh for the density of states): 86 to 91 s each on 16 vCPUs (Intel Xeon).", "Of these, the runs added for the analysis of the shells (methods run: r²SCAN+rVV10) used 24 vCPU-minutes.", "Of these, the runs added for the analysis of the band edges (methods run: r²SCAN+rVV10) used 23 vCPU-minutes.", "A calculation may also rest on runs that weren't added for it."]}}